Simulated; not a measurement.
{"formula": "Ni2TaSn", "space_group": "P6_3/mmc", "property": "relaxed structure and formation energy", "method": {"name": "r²SCAN", "program": "dft", "known_error": "On alloys and other crystals with few anions or none in our tests, it missed measured formation enthalpies by 0.05 eV per atom and volumes by 1.5% on average. Its competing phases and elements may have used any of our builds. Put on one zero, their energies agreed within 0.13 meV per atom in nine of ten, but about one magnetic run in fifty ended in another state."}, "notes": ["A learned potential took the relaxation's first steps, and DFT finished it. No distortion of lower symmetry was looked for, except any that an order of spins or orbitals brings, so the crystal may be unstable against one.", "The values with spin–orbit coupling rest on a further run, with no atom moved. All the others leave it out.", "The hull is built from a list of measured and predicted phases of these elements, in the same method. Most of those were relaxed by a learned potential and then loosely by DFT, which in a few left the potential's cell as it was.", "In our tests the cohesive energies of 22 transition metals missed by 0.4 eV per atom on average, and a compound carries its elements' errors in proportion.", "The states at the Fermi level are averaged over about 0.1 eV.", "Our list of phases has no other structure of this formula, so none was compared.", "r²SCAN puts grey tin, the reference for Sn, about 0.1 eV per atom too far below white tin, the metal (against the real difference in Mehl et al., arXiv:2010.07168). So a metal's formation energy can be about 0.1 eV too high for each Sn atom, as our fit to measured intermetallics also finds, with a wide scatter. That changes its energy above the hull only where elemental Sn is a competing phase."], "structure": {"cell": {"a": 4.177, "c": 7.798}, "sites": [["Ni", "4f", "1/3", "2/3", 0.5947], ["Ta", "2c", "1/3", "2/3", 0.25], ["Sn", "2a", 0, 0, 0]], "relaxed_in": "r²SCAN", "before_relaxation": {"source": "a calculated one from the Alexandria database", "space_group": "P6_3/mmc", "cell": {"a": 4.225, "c": 7.838}, "sites": [["Ni", "4f", "1/3", "2/3", 0.5942], ["Ta", "2c", "1/3", "2/3", 0.25], ["Sn", "2a", 0, 0, 0]]}}, "values": {"formation_energy_eV_per_atom": -0.216, "energy_above_hull_meV_per_atom": 56, "cohesive_energy_eV_per_atom": 5.35, "band_gap_eV": 0.0, "states_at_fermi_level_per_eV_per_atom": 0.6, "unenhanced_sommerfeld_coefficient_mJ_per_K2_per_mol_of_atoms": 1.4, "density_g_per_cm3": 11.75, "volume_Å3_per_atom": 14.73, "magnetic_order": "none", "formation_energy_with_spin_orbit_eV_per_atom": -0.214, "band_gap_with_spin_orbit_eV": 0.0, "states_at_fermi_level_with_spin_orbit_per_eV_per_atom": 0.61, "dimensions_of_bonding": 3, "is_polar": false, "nearest_neighbours_Å": {"Ni–Ni": 2.42, "Ni–Sn": 2.52, "Ni–Ta": 2.69}, "neighbours": {"Ni": "4 Ni (1 at 2.42 and 3 at 2.83 Å), 3 Sn at 2.52 Å and 4 Ta (1 at 2.69 and 3 at 2.70 Å)", "Ta": "8 Ni (2 at 2.69 and 6 at 2.70 Å) and 6 Sn at 3.10 Å", "Sn": "6 Ni at 2.52 Å and 6 Ta at 3.10 Å"}, "shortest_distances_of_other_pairs_Å": {"Sn–Sn": 3.9}, "lowest_mixture_of_other_formulas": [{"formula": "Ta4Ni5Sn5", "space_group": "I-4", "share_of_atoms": 0.592, "formation_energy_eV_per_atom": -0.241, "structure_is_from": "OQMD"}, {"formula": "TaNi3", "space_group": "I4/mmm", "share_of_atoms": 0.323, "formation_energy_eV_per_atom": -0.341, "structure_is_from": "the Materials Project"}, {"formula": "Ni6Sn5", "space_group": "C2/c", "share_of_atoms": 0.085, "formation_energy_eV_per_atom": -0.226, "structure_is_from": "our own calculations"}], "energy_above_that_mixture_meV_per_atom": 56}, "notes_on_the_results": {"notes": ["The formation energy is relative to ferromagnetic fcc Ni, bcc Ta and grey Sn.", "No lower state came from starting with parallel or opposed spins."]}, "run_times": {"relaxation_and_ground_state": ["The learned potential PET-OMat, first guess at the structure, which DFT may not use (8 atoms): 6 s on 4 vCPUs (Intel Xeon).", "r²SCAN single point, 10 runs (8 atoms): from 7 s (500 k-points, light settings) to 14 s (405 k-points, spin-polarised, light settings) on 4 vCPUs (AMD EPYC), summing to 1.9 min.", "r²SCAN single point, 2 runs (16 atoms, 250 k-points, spin-polarised, light settings): 14 to 15 s each on 16 vCPUs (AMD EPYC).", "r²SCAN relaxation (8 atoms, 405 k-points, 5 steps): 13 s on 4 vCPUs (AMD EPYC).", "r²SCAN single point with band energies (8 atoms, 500 k-points, bands at 168 k-points): 20 s on 4 vCPUs (AMD EPYC).", "r²SCAN single point with density of states (8 atoms, 196 k-points, 1,568-point k-mesh for the density of states): 13 s on 4 vCPUs (AMD EPYC).", "r²SCAN+SOC single point with density of states (8 atoms, 196 k-points, 1,568-point k-mesh for the density of states): 20 s on 16 vCPUs (AMD EPYC).", "Together these used 24 vCPU-minutes."]}}